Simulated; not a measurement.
{"formula": "K11In6Bi9", "space_group": "P-1", "property": "relaxed structure and formation energy", "method": {"name": "r²SCAN+rVV10", "program": "dft"}, "notes": ["The values with spin–orbit coupling rest on a further run, with no atom moved. All the others leave it out.", "The hull is built from a list of measured and predicted phases of these elements, in the same method. Most of those were relaxed by a learned potential and then loosely by DFT, which in a few left the potential's cell as it was.", "Without spin–orbit coupling, which lowers free atoms of Tl, Pb, Bi and Po, the cohesive energy is too high.", "A label such as K1 counts that element's sites, in the structure's order.", "The formation energy is relative to bcc K, fcc In and rhombohedral Bi.", "Our list of phases has no other structure of this formula, so none was compared.", "Its band edges weren't searched for again with spin–orbit coupling, so its gap with that may be too wide. Its two gaps alone don't show whether spin–orbit coupling has inverted the bands.", "Without spin–orbit coupling, the gap in r²SCAN+rVV10 of a compound of Pb, Bi or Po can be far wider than the real one, as it is in PbTe and Bi₂Te₃.", "With spin–orbit coupling a gap in r²SCAN+rVV10 is usually too narrow, unless the bands are inverted, so it needn't be nearer the real one than the gap without."], "caution": "Some of these results are doubtful; see the notes after them.", "values": {"formation_energy_eV_per_atom": -0.475, "energy_above_hull_meV_per_atom": 0, "cohesive_energy_eV_per_atom": 2.36, "band_gap_eV": 0.3, "gap_is_direct": false, "least_direct_gap_eV": 0.41, "density_g_per_cm3": 5.31, "volume_Å3_per_atom": 36.1, "magnetic_order": "none", "formation_energy_with_spin_orbit_eV_per_atom": -0.474, "band_gap_with_spin_orbit_eV": 0.15, "least_direct_gap_with_spin_orbit_eV": 0.15, "dimensions_of_bonding": 3, "is_polar": false, "nearest_neighbours_Å": {"In–In": 2.88, "In–Bi": 2.91, "K–Bi": 3.46, "K–In": 3.55, "K–K": 3.57}, "neighbours": {"K1": "6 Bi (2 at 3.54, 2 at 3.71 and 2 at 3.76 Å), 6 K (2 at 3.57, 2 at 4.21 and 2 at 4.23 Å) and 2 In at 3.79 Å", "K2": "4 In (2 at 3.61 and 2 at 3.82 Å), 4 Bi (2 at 3.70 and 2 at 3.75 Å) and 4 K (2 at 4.33 and 2 at 4.62 Å)", "K3": "6 Bi at 3.55 to 3.97 Å, 3 In (1 at 3.66, 1 at 3.82 and 1 at 3.83 Å) and 5 K (4 at 3.68 to 4.09 and 1 at 4.62 Å) [1 more In at 4.33 Å]", "K4": "4 K (2 at 3.57 to 3.65 and 2 at 4.16 to 4.18 Å), 5 Bi at 3.60 to 3.72 Å and 4 In at 3.77 to 4.16 Å", "K5": "3 In (1 at 3.55, 1 at 4.02 and 1 at 4.20 Å), 5 Bi at 3.59 to 3.98 Å and 4 K at 3.65 to 4.21 Å", "K6 and K8": "6 Bi at 3.56 to 3.92 Å, 2 In at 3.65 to 3.91 Å and 4 K at 4.08 to 4.32 Å", "K7": "6 Bi at 3.51 to 3.85 Å, 2 In at 3.74 and 3.77 Å and 3 K (1 at 3.95, 1 at 3.97 and 1 at 4.02 Å)", "K9": "5 Bi at 3.68 to 4.19 Å, 4 In at 3.72 to 4.06 Å and 5 K at 3.88 to 4.33 Å", "K10": "6 Bi at 3.56 to 4.14 Å, 3 In (1 at 3.73, 1 at 3.98 and 1 at 4.10 Å) and 5 K at 3.97 to 4.27 Å [1 more Bi at 4.47 Å]", "K11": "5 Bi at 3.46 to 3.61 Å, 5 K at 3.90 to 4.32 Å and 2 In at 4.30 and 4.32 Å", "K12": "6 Bi at 3.60 to 3.91 Å, 4 In at 3.61 to 4.15 Å and 5 K at 3.88 to 4.23 Å", "In1": "1 In at 2.88 Å, 3 Bi (1 at 2.99, 1 at 3.03 and 1 at 3.07 Å) and 3 K (1 at 3.65, 1 at 3.74 and 1 at 3.83 Å) [2 more In at 3.67 to 3.76 Å]", "In2": "4 Bi at 2.95 to 3.13 Å and 6 K at 3.61 to 4.16 Å", "In3": "4 Bi (1 at 3.00, 2 at 3.02 and 1 at 3.03 Å), 6 K at 3.55 to 4.10 Å and 2 In at 3.62 and 3.67 Å", "In4": "4 Bi at 2.91 to 3.12 Å and 7 K at 3.73 to 4.30 Å", "In5": "4 Bi (1 at 2.96, 2 at 2.97 and 1 at 3.10 Å) and 5 K at 3.72 to 3.98 Å", "In6": "3 In (1 at 2.90, 1 at 3.62 and 1 at 3.76 Å), 3 Bi (1 at 3.00 and 2 at 3.05 Å) and 4 K (1 at 3.65, 2 at 3.77 and 1 at 4.15 Å)", "Bi1": "3 In (2 at 3.03 and 1 at 3.12 Å) and 7 K at 3.64 to 4.14 Å", "Bi2, Bi5 and Bi6": "2 In at 2.91 to 3.00 Å (120 to 124° apart) and 7 K at 3.55 to 3.94 Å", "Bi3": "3 In (1 at 3.05, 1 at 3.07 and 1 at 3.13 Å) and 7 K at 3.54 to 3.97 Å", "Bi4": "2 In at 2.97 and 3.06 Å (123° apart) and 8 K at 3.68 to 4.06 Å", "Bi7": "3 In (1 at 2.99, 1 at 3.00 and 1 at 3.02 Å) and 6 K at 3.53 to 3.82 Å", "Bi8": "3 In (1 at 3.02, 1 at 3.05 and 1 at 3.10 Å) and 6 K at 3.60 to 3.98 Å [1 more K at 4.47 Å]", "Bi9": "2 In at 2.96 Å (123° apart), 6 K (5 at 3.46 to 3.56 and 1 at 4.19 Å) and 2 Bi at 4.20 and 4.28 Å"}, "lowest_mixture_of_other_formulas": [{"formula": "K3InBi2", "space_group": "Ibam", "share_of_atoms": 0.462, "formation_energy_eV_per_atom": -0.482, "structure_is_by_analogy": true}, {"formula": "K3In2Bi3", "space_group": "Cmce", "share_of_atoms": 0.308, "formation_energy_eV_per_atom": -0.435, "structure_is_by_analogy": true}, {"formula": "KInBi", "space_group": "C2/m", "share_of_atoms": 0.231, "formation_energy_eV_per_atom": -0.418, "structure_is_by_analogy": true}], "energy_above_that_mixture_meV_per_atom": -23}, "measured": ["Measured at an unlisted temperature: a = 12.012 Å, b = 13.380 Å, c = 13.695 Å, α = 76.70°, β = 64.14° and γ = 75.68° (Journal of Solid State Chemistry 163, 436, 2001; COD 1535319). The relaxed volume is 1.2% smaller. In the measured cell, the relaxed fractional coordinates put every atom within 0.23 Å of its measured place. One In atom's nearest In in the measured crystal lies at 2.63 Å, and in the relaxed one those two lie 2.90 Å apart. Either the calculation or the measurement may be at fault, since published coordinates are often much less sure than the cell.", "Measured: volume 36.54 Å³/atom (diffraction)."], "structure": {"cell": {"a": 12.067, "b": 13.232, "c": 13.674, "alpha": 76.41, "beta": 63.6, "gamma": 76.03}, "sites": [["K", "1a", 0, 0, 0], ["K", "1c", 0, 0.5, 0], ["K", "2i", 0.0391, 0.249, 0.286], ["K", "2i", 0.05, 0.2204, 0.7851], ["K", "2i", 0.0489, 0.4868, 0.6329], ["K", "2i", 0.2038, 0.9581, 0.1947], ["K", "2i", 0.3012, 0.8119, 0.4895], ["K", "2i", 0.3754, 0.0433, 0.807], ["K", "2i", 0.3833, 0.5139, 0.931], ["K", "2i", 0.402, 0.5245, 0.4078], ["K", "2i", 0.4074, 0.2207, 0.0688], ["K", "2i", 0.4533, 0.7582, 0.7037], ["In", "2i", 0.0609, 0.0554, 0.5361], ["In", "2i", 0.1288, 0.7424, 0.8832], ["In", "2i", 0.2024, 0.2951, 0.4513], ["In", "2i", 0.2732, 0.6574, 0.1988], ["In", "2i", 0.2939, 0.3488, 0.8005], ["In", "2i", 0.3713, 0.0529, 0.5395], ["Bi", "2i", 0.0736, 0.7234, 0.4243], ["Bi", "2i", 0.1486, 0.2164, 1.0056], ["Bi", "2i", 0.1485, 0.9554, 0.7218], ["Bi", "2i", 0.2461, 0.578, 0.7258], ["Bi", "2i", 0.27, 0.79, 0.9918], ["Bi", "2i", 0.283, 0.4306, 0.2299], ["Bi", "2i", 0.3029, 0.0965, 0.3461], ["Bi", "2i", 0.3569, 0.2735, 0.5807], ["Bi", "2i", 0.4547, 0.7604, 0.216]], "relaxed_in": "r²SCAN+rVV10", "before_relaxation": {"source": "a measured one from the Crystallography Open Database", "space_group": "P-1", "cell": {"a": 12.012, "b": 13.38, "c": 13.695, "alpha": 76.7, "beta": 64.14, "gamma": 75.68}, "sites": [["K", "1a", 0, 0, 0], ["K", "1c", 0, 0.5, 0], ["K", "2i", 0.0427, 0.2416, 0.286], ["K", "2i", 0.0606, 0.2142, 0.7788], ["K", "2i", 0.0637, 0.4878, 0.6156], ["K", "2i", 0.2043, 0.957, 0.1931], ["K", "2i", 0.2999, 0.8074, 0.4851], ["K", "2i", 0.3761, 0.0473, 0.8094], ["K", "2i", 0.3918, 0.509, 0.9275], ["K", "2i", 0.4055, 0.5216, 0.4114], ["K", "2i", 0.4102, 0.2179, 0.0702], ["K", "2i", 0.45, 0.7536, 0.7105], ["In", "2i", 0.0695, 0.0493, 0.5384], ["In", "2i", 0.1205, 0.7466, 0.885], ["In", "2i", 0.2123, 0.2804, 0.4541], ["In", "2i", 0.264, 0.6529, 0.2078], ["In", "2i", 0.2924, 0.3555, 0.7924], ["In", "2i", 0.383, 0.0478, 0.5367], ["Bi", "2i", 0.0663, 0.7289, 0.4253], ["Bi", "2i", 0.1552, 0.2238, 0.9982], ["Bi", "2i", 0.1609, 0.9465, 0.7195], ["Bi", "2i", 0.2397, 0.5829, 0.7297], ["Bi", "2i", 0.2651, 0.7836, 0.998], ["Bi", "2i", 0.2728, 0.4282, 0.238], ["Bi", "2i", 0.3067, 0.089, 0.3462], ["Bi", "2i", 0.3649, 0.272, 0.5805], ["Bi", "2i", 0.4565, 0.7524, 0.2129]]}}, "notes_on_the_results": {"notes": ["DFT reaches this structure both by itself and after a learned potential has taken the relaxation's first steps. No distortion of lower symmetry was looked for, except any that an order of spins or orbitals brings, so the crystal may be unstable against one.", "With a gap as narrow as this crystal's, r²SCAN+rVV10 can put the wrong valley lowest, as it does in Ge.", "The relaxed crystal is itself among the listed phases, one from the Materials Project, and the Materials Project or the COD lists a sample in its space group.", "No moments survive from a start with parallel spins.", "The band gap is indirect, from the zone-boundary point k = (0.5, 0.5, 0) to Γ. The least direct gap lies at a point near k = (−0.05, 0.21, 0.41). Here k is in the reciprocal axes of the conventional cell."], "on_the_method": {"known_error": "On compounds with a large volume per atom in our tests, it missed measured formation enthalpies by 0.06 eV per atom and volumes by 1.7% on average. Its competing phases and elements may have used any of our builds. Put on one zero, their energies agreed within 0.13 meV per atom in nine of ten, but about one magnetic run in fifty ended in another state."}}, "run_times": {"relaxation_and_ground_state": ["The learned potential PET-MAD, first guess at the structure, which DFT may not use (52 atoms): 21 s on 4 vCPUs (Intel Xeon).", "r²SCAN+rVV10 single point, 5 runs (52 atoms, 8 k-points): from 37 s (light settings) to 2.0 min (spin-polarised) on 4 vCPUs, summing to 7.7 min.", "r²SCAN+rVV10 relaxation, 3 runs (52 atoms): from 5 s (8 k-points, 5 steps) to 6 s (12 k-points, 7 steps) on one H100 GPU, summing to 17 s.", "r²SCAN+rVV10 single point with band energies, 3 runs (52 atoms, 18 k-points): from 66 s (bands at 15 k-points) to 2.3 min (bands at 45 k-points) on 16 vCPUs, summing to 4.7 min.", "r²SCAN+rVV10+SOC single point with band energies (52 atoms, 8 k-points, bands at 11 k-points): 7 s on one H100 GPU.", "Together these used 1.8 vCPU-hours and 24 s of an H100."]}}